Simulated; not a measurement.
{"formula": "Sc5AsP4", "space_group": "I4/m", "property": "relaxed structure and formation energy", "method": {"name": "r²SCAN", "program": "dft", "known_error": "On compounds other than oxides and halides in our tests, it missed measured formation enthalpies by 0.06 eV per atom and volumes by 1.6% on average. Its competing phases and elements may have used one too. Put on one zero, their energies agreed within 0.13 meV per atom in nine of ten, but about one magnetic run in fifty ended in another state."}, "notes": ["A learned potential took the relaxation's first steps, and DFT finished it. No distortion of lower symmetry was looked for, except any that an order of spins or orbitals brings, so the crystal may be unstable against one.", "The hull is built from a list of measured and predicted phases of these elements, in the same method. Most of those were relaxed by a learned potential and then loosely by DFT, which in a few left the potential's cell as it was.", "In our tests the cohesive energies of 22 transition metals missed by 0.4 eV per atom on average, and a compound carries its elements' errors in proportion.", "The states at the Fermi level are averaged over about 0.1 eV.", "A label such as Sc1 counts that element's sites, in the structure's order.", "The formation energy is relative to hcp Sc (ferromagnetic in r²SCAN, unlike the real metal; the moments lower that metal by about 40 meV per Sc atom), black As (not its usual form) and black P (measured enthalpies usually start from red P or else from white P, which lies higher).", "Our list of phases has no other structure of this formula, so none was compared."], "values": {"formation_energy_eV_per_atom": -1.669, "energy_above_hull_meV_per_atom": 4, "cohesive_energy_eV_per_atom": 5.32, "band_gap_eV": 0.0, "states_at_fermi_level_per_eV_per_atom": 0.1, "unenhanced_sommerfeld_coefficient_mJ_per_K2_per_mol_of_atoms": 0.24, "density_g_per_cm3": 3.67, "volume_Å3_per_atom": 19.14, "magnetic_order": "none", "dimensions_of_bonding": 3, "is_polar": false, "nearest_neighbours_Å": {"Sc–P": 2.64, "Sc–As": 2.68}, "neighbours": {"Sc1": "2 As at 2.68 Å and 4 P at 2.68 Å [ScAs₂P₄ octahedron]", "Sc2": "5 P (1 at 2.64, 2 at 2.67 and 2 at 2.68 Å) and 1 As at 2.71 Å [ScP₅As octahedron]", "As": "6 Sc (2 at 2.68 and 4 at 2.71 Å)", "P": "6 Sc (1 at 2.64, 2 at 2.67 and 3 at 2.68 Å)"}, "shortest_distances_of_other_pairs_Å": {"Sc–Sc": 3.73}, "lowest_mixture_of_other_formulas": [{"formula": "ScP", "space_group": "Fm-3m", "share_of_atoms": 0.8, "formation_energy_eV_per_atom": -1.693, "structure_is_from": "the Materials Project"}, {"formula": "ScAs", "space_group": "Fm-3m", "share_of_atoms": 0.2, "formation_energy_eV_per_atom": -1.593, "structure_is_from": "the Materials Project"}], "energy_above_that_mixture_meV_per_atom": 4}, "structure": {"cell": {"a": 8.459, "c": 5.35}, "sites": [["Sc", "2a", 0, 0, 0], ["Sc", "8h", 0.1955, 0.3986, 0], ["As", "2b", 0, 0, 0.5], ["P", "8h", 0.1011, 0.7001, 0]], "relaxed_in": "r²SCAN", "before_relaxation": {"source": "a calculated one from the Alexandria database", "space_group": "I4/m", "cell": {"a": 8.454, "c": 5.35}, "sites": [["Sc", "2a", 0, 0, 0], ["Sc", "8h", 0.1949, 0.3984, 0], ["As", "2b", 0, 0, 0.5], ["P", "8h", 0.1013, 0.7002, 0]]}}, "notes_on_the_results": {"notes": ["Through its 2 As and 4 P, Sc1 shares edges with 12 Sc, and corners with 6 Sc (Sc–P/As–Sc 179 to 180°). Through its 1 As and 5 P, Sc2 shares edges with 12 Sc, and corners with 6 Sc (Sc–P/As–Sc 178 to 180°).", "The relaxed crystal is itself among the listed phases, one from Alexandria.", "No lower state came from starting with parallel spins.", "Its electrons could fill whole bands, but these overlap the next by at least 1.15 eV."]}, "run_times": {"relaxation_and_ground_state": ["The learned potential PET-MAD, first guess at the structure, which DFT may not use (10 atoms): 17 s on 4 vCPUs (AMD EPYC).", "r²SCAN single point, 5 runs (10 atoms): from 6 s (180 k-points, light settings) to 16 s (500 k-points) on 4 vCPUs (AMD EPYC), summing to 53 s.", "r²SCAN relaxation (10 atoms, 256 k-points, 4 steps): 9 s on 16 vCPUs (AMD EPYC).", "r²SCAN single point with band energies (10 atoms, 256 k-points, bands at 191 k-points): 11 s on 16 vCPUs (AMD EPYC).", "Together these used 10 vCPU-minutes."]}}